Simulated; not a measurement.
{"subject": "a clean grain boundary", "material": "Ta (bcc)", "boundary": "Σ11 (7 7 10)/(1 1 14)[1-10] asymmetric tilt boundary", "method": "Plane-wave PAW DFT in our DFT code, at 0 K, without vibrations or spin–orbit coupling. The cell is a periodic bicrystal of 114 atoms, with two equivalent boundaries about 14 Å apart. r²SCAN relaxed its atoms (to 0.01 eV/Å, from a shaken start in place of the program's test for saddles) and its third vector, with the other two held at r²SCAN's bulk lattice. The boundary's energy is the bicrystal's excess over the perfect crystal, on the same k-points in the plane. The work of separation is the energy to part one boundary into two faces in the same repeat, so it has no plastic work and no larger reconstruction. The faces are as the cut leaves them, and may keep part of the boundary. r²SCAN relaxed the faces on a coarser mesh, and their energy is on the bicrystal's. The values in PBEsol and RPBE are single points on r²SCAN's structures, scaled evenly to each method's own bulk volume. The bicrystal's mesh has 48 k-points, a Gaussian smearing of 0.15 eV is extrapolated to none, and the smooth cutoff's middle is 450 eV in r²SCAN, 450 eV in PBEsol and 450 eV in RPBE. The search for lower electronic states was on for these energies.", "search": "Potentials only proposed the structures. 5,454 trials, many with annealing, varied the grains' slide and the boundary's number of atoms, in repeats of up to 2 coincidence cells. Most ran on the learned potential NEP89, and the learned potential PET-MAD ranked the best. The first two searches, which were independent, ended on the same energy. r²SCAN relaxed 6 candidates, and this is the lowest that ended soundly, or the simplest within 0.003 J/m² plus 0.7% of it. The cut is the weakest that the potential found among 97 flat and wavy ones, with the two weakest compared in r²SCAN.", "lab_check": "This sort missed its lab check, of clean boundaries in metals. The median of three of our higher-energy boundaries stood for a polycrystal. The energies were measured hot, and ours are at 0 K. Works of separation are unchecked.", "our_tests": "These are of samples from all our crystals. Of 62 boundaries searched again, about three times as long and from other seeds, 4 fell by 3 to 5% in energy and no other by over 1%. In 30, grains 1.7 times as thick changed the energy by 1.3% on average (at most 6.5%), and the excess volume by 0.03 Å (10% of its mean). Relaxing 13 again, with no symmetry and the program's own tolerances and test for saddles, left 12 within 0.5%, while one grain of the other transformed. On six, VASP's r²SCAN was within 3% of our DFT code's in the work of separation, and in the energy within 4%, or 0.003 J/m² for a twin of 0.02.", "doubts": ["Some of these results are doubtful; see the notes after them."], "geometry": {"disorientation_deg": 50.5, "lower_grain's_directions": {"x": "[1-10]", "y": "[55-7]"}, "r²SCAN_lattice_constants_A": [3.305, 3.305, 3.305], "in_series": ["the misorientation of the (113) twin, on other planes through [1-10], at 19.5° (the plane's inclination to (113))"]}, "boundary_energy_J_m2": {"r²SCAN": 1.374, "PBEsol": 1.403, "RPBE": 1.273}, "work_of_separation_J_m2": {"r²SCAN": 4.46, "PBEsol": 4.58, "RPBE": 3.82}, "agreement": "The methods agree on the sign of the boundary's energy, and span 9% of r²SCAN's value. The methods agree on the sign of the work of separation, and span 17% of r²SCAN's value.", "r²SCAN_plain_faces": {"about": "r²SCAN relaxed the perfect crystal's slab, 14 Å thick or more and in its smallest repeat, at the flat cut on this plane that the potential found weakest. Where the grains' planes differ, it's the mean of their two slabs. The work to those faces is the work of that cleaving less the boundary's energy.", "work_of_cleaving_the_perfect_crystal_J_m2": 5.75, "work_of_separation_to_those_faces_J_m2": 4.38}, "r²SCAN_form": {"about": "A bond joins atoms within 3.99 Å. An atom is disturbed if its nearest shells, of twelve or more atoms, lie, as a root mean square, over a tenth of the shortest bond from their places in either grain. A hole's radius is the distance from its middle to the nearest nucleus. Counts are for one boundary.", "excess_volume_A3_per_A2": 0.2, "repeat_in_coincidence_cells": 1, "repeat's_area_A2": 76.8, "the_boundary's_plane_is": "no mirror or glide plane", "disturbed_atoms_per_nm2": 29.9, "net_bonds_missing_per_nm2": 5.2, "bonds_cut_in_separation_per_nm2": 54.7, "shortest_distances_A": {"bicrystal": {"Ta–Ta": 2.54}, "bulk": {"Ta–Ta": 2.86}}, "roomiest_hole's_radius_A": {"bicrystal": 2.32, "bulk": 1.85}}, "r²SCAN_sites": {"about": "The 12 most disturbed of the boundary's unlike sites, and then the bulk's.", "columns": ["element", "height_over_the_boundary_A", "in_each_repeat", "bonds", "shortest_bond_A", "mean_bond_A", "voronoi_volume_A3", "bader_charge_e"], "rows": [["Ta", -0.05, 1, 12, 2.54, 2.93, 16.7, -0.37], ["Ta", 0.44, 1, 12, 2.55, 2.94, 16.9, -0.35], ["Ta", 1.12, 1, 16, 2.78, 3.27, 21.7, 0.31], ["Ta", -0.72, 1, 13, 2.71, 3.07, 19.1, 0.02], ["Ta", 1.7, 1, 16, 2.8, 3.3, 22.0, 0.29], ["Ta", 0.3, 1, 14, 2.84, 3.11, 19.1, 0.0], ["Ta", -1.13, 1, 13, 2.72, 3.05, 19.0, 0.08], ["Ta", -0.16, 1, 14, 2.82, 3.07, 18.5, 0.06], ["Ta", 1.44, 1, 13, 2.7, 3.01, 17.5, -0.18], ["Ta", 2.13, 1, 13, 2.71, 3.06, 19.2, -0.04], ["Ta", -2.1, 1, 13, 2.55, 2.99, 17.2, -0.14], ["Ta", -0.83, 1, 14, 2.82, 3.17, 19.5, -0.09], ["Ta", "bulk", null, 14, 2.86, 3.05, 18.0, 0.0]]}, "r²SCAN_other_forms": [{"repeat_in_coincidence_cells": 2, "boundary_energy_J_m2": 1.407, "excess_volume_A3_per_A2": 0.18}, {"repeat_in_coincidence_cells": 1, "boundary_energy_J_m2": 1.446, "excess_volume_A3_per_A2": 0.17}], "r²SCAN_structure": {"about": "The relaxed bicrystal, in Cartesian Å. One boundary lies at z = 13.59, and the other at about 1.", "cell": [[4.674, 0.0, 0.0], [0.0, 16.441, 0.0], [0.0, -0.094, 27.183]], "atoms": ["Ta 3.51 14.96 0.02", "Ta 3.51 9.91 0.09", "Ta 1.17 2.94 0.69", "Ta 1.17 8.03 0.84", "Ta 3.51 12.44 1.19", "Ta 3.51 1.15 1.29", "Ta 1.17 10.72 1.83", "Ta 3.51 4.06 1.86", "Ta 3.51 6.88 1.96", "Ta 1.17 13.65 2.26", "Ta 1.17 0.02 2.38", "Ta 3.51 9.55 2.87", "Ta 1.17 5.58 3.01", "Ta 1.17 2.70 3.23", "Ta 3.51 15.18 3.44", "Ta 3.51 12.32 3.72", "Ta 1.17 8.34 3.86", "Ta 3.51 1.50 4.21", "Ta 3.51 4.41 4.54", "Ta 1.17 11.12 4.67", "Ta 3.51 7.18 4.94", "Ta 1.17 14.02 4.95", "Ta 1.17 0.36 5.32", "Ta 3.51 9.93 5.73", "Ta 1.17 3.17 5.82", "Ta 1.17 6.04 6.07", "Ta 3.51 12.80 6.28", "Ta 3.51 15.65 6.48", "Ta 1.17 8.79 6.83", "Ta 3.51 1.97 7.03", "Ta 3.51 4.86 7.29", "Ta 1.17 11.58 7.44", "Ta 1.17 14.47 7.70", "Ta 3.51 7.65 7.90", "Ta 1.17 0.79 8.25", "Ta 1.17 3.64 8.45", "Ta 3.51 10.40 8.65", "Ta 3.51 13.27 8.91", "Ta 1.17 6.51 9.00", "Ta 3.51 16.08 9.40", "Ta 3.51 2.43 9.77", "Ta 1.17 9.26 9.79", "Ta 3.51 5.32 10.06", "Ta 1.17 12.03 10.18", "Ta 1.17 14.94 10.51", "Ta 3.51 8.10 10.86", "Ta 1.17 4.12 11.00", "Ta 1.17 1.27 11.28", "Ta 3.51 13.74 11.49", "Ta 3.51 10.86 11.71", "Ta 1.17 6.89 11.85", "Ta 3.51 -0.02 12.34", "Ta 3.51 2.79 12.47", "Ta 1.17 9.56 12.76", "Ta 1.17 12.38 12.87", "Ta 3.51 5.73 12.89", "Ta 1.17 15.29 13.43", "Ta 1.17 4.00 13.54", "Ta 3.51 8.41 13.89", "Ta 3.51 13.50 14.03", "Ta 1.17 6.53 14.64", "Ta 1.17 1.48 14.71", "Ta 3.51 3.95 15.03", "Ta 3.51 15.91 15.25", "Ta 3.51 11.00 15.29", "Ta 1.17 13.34 15.55", "Ta 1.17 9.01 15.72", "Ta 3.51 6.59 16.18", "Ta 1.17 4.14 16.51", "Ta 3.51 1.80 16.67", "Ta 1.17 15.98 16.83", "Ta 3.51 13.55 17.08", "Ta 1.17 11.27 17.32", "Ta 3.51 9.08 17.43", "Ta 1.17 6.74 17.75", "Ta 3.51 4.38 18.07", "Ta 1.17 1.98 18.30", "Ta 3.51 16.12 18.46", "Ta 1.17 13.81 18.70", "Ta 3.51 11.45 18.97", "Ta 1.17 9.18 19.16", "Ta 3.51 6.90 19.39", "Ta 1.17 4.52 19.66", "Ta 3.51 2.19 19.93", "Ta 1.17 16.31 20.13", "Ta 3.51 13.96 20.33", "Ta 1.17 11.64 20.61", "Ta 3.51 9.33 20.85", "Ta 1.17 7.02 21.06", "Ta 3.51 4.70 21.30", "Ta 1.17 2.39 21.58", "Ta 3.51 0.04 21.78", "Ta 1.17 14.15 21.98", "Ta 3.51 11.82 22.25", "Ta 1.17 9.45 22.52", "Ta 3.51 7.17 22.75", "Ta 1.17 4.89 22.94", "Ta 3.51 2.54 23.21", "Ta 1.17 0.23 23.45", "Ta 3.51 14.37 23.61", "Ta 1.17 11.97 23.84", "Ta 3.51 9.61 24.16", "Ta 1.17 7.27 24.48", "Ta 3.51 5.08 24.59", "Ta 1.17 2.80 24.82", "Ta 3.51 0.36 25.08", "Ta 1.17 14.55 25.24", "Ta 3.51 12.21 25.40", "Ta 1.17 9.76 25.72", "Ta 3.51 7.34 26.19", "Ta 3.51 3.00 26.35", "Ta 1.17 5.35 26.62", "Ta 1.17 0.43 26.66", "Ta 1.17 12.40 26.87"]}, "notes_on_the_results": {"doubts": ["A lower candidate was set aside, since its grains had distorted to their middles or its relaxation hadn't ended.", "The grains are distorted even in their middles (an atom's neighbours lie up to 0.18 Å from their places), so the two boundaries interact. ", "Its other forms may differ from it only in their grains' thickness.", "In r²SCAN the cleaved cell is spin-polarised."]}, "run_times": ["search for the boundary's low forms, on the learned potential NEP89 (in LAMMPS) and the learned potential PET-MAD, 2 runs: 1,219 to 1,245 s each on 16 vCPUs (Intel Xeon).", "r²SCAN relaxation of the bulk, in our DFT code (1 atoms): 16 s on 16 vCPUs (AMD EPYC).", "r²SCAN relaxation of one form of the boundary, with single points of it and of the perfect crystal, in our DFT code, 3 runs (114 to 115 atoms): 2,457 to 5,047 s each on 16 vCPUs (Intel Xeon).", "r²SCAN relaxation of one form of the boundary, with single points of it and of the perfect crystal, in our DFT code (228 atoms): 3,737 s on 32 vCPUs (Intel Xeon).", "r²SCAN relaxation of one form of the boundary, with single points of it and of the perfect crystal, in our DFT code, 2 runs (230 to 234 atoms): 88 to 141 s each on one H100.", "r²SCAN single points of the bicrystal and the perfect crystal, in our DFT code, 3 runs (114 to 230 atoms): 112 to 267 s each on one H100.", "search for the weakest cut, on the learned potential PET-MAD (114 atoms): 93 s on 16 vCPUs (AMD EPYC).", "r²SCAN relaxation and single point of the cleaved cell, in our DFT code, 4 runs (60 to 114 atoms): 58 to 329 s each on one H100.", "PBEsol relaxation of the bulk, in our DFT code (1 atoms): 15 s on 16 vCPUs (AMD EPYC).", "PBEsol single points of the bicrystal and the perfect crystal, in our DFT code (114 atoms): 51 s on one H100.", "PBEsol single point of the cleaved cell, in our DFT code (114 atoms): 39 s on one H100.", "RPBE relaxation of the bulk, in our DFT code (1 atoms): 19 s on 16 vCPUs (AMD EPYC).", "RPBE single points of the bicrystal and the perfect crystal, in our DFT code (114 atoms): 56 s on one H100.", "RPBE single point of the cleaved cell, in our DFT code (114 atoms): 47 s on one H100.", "search for the perfect crystal's weakest flat cut, on the learned potential PET-MAD (60 atoms): 53 s on 8 vCPUs (AMD EPYC)."]}